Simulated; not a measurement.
{"formula": "Cu3MnS4", "space_group": "I-42m", "property": "relaxed structure and formation energy", "method": {"name": "r²SCAN", "program": "dft", "known_error": "On magnetic metals in our tests, it missed measured formation enthalpies by 0.08 eV per atom and volumes by 2% on average. Its competing phases and elements may have used any of our builds. Put on one zero, their energies agreed within 0.13 meV per atom in nine of ten, but about one magnetic run in fifty ended in another state."}, "notes": ["A learned potential took the relaxation's first steps, and DFT finished it. No distortion of lower symmetry was looked for, except any that an order of spins or orbitals brings, so the crystal may be unstable against one.", "The hull is built from a list of measured and predicted phases of these elements, in the same method. Most of those were relaxed by a learned potential and then loosely by DFT, which in a few left the potential's cell as it was.", "In our tests the cohesive energies of 22 transition metals missed by 0.4 eV per atom on average, and a compound carries its elements' errors in proportion.", "The states at the Fermi level are averaged over about 0.1 eV.", "A label such as Cu1 counts that element's sites, in the structure's order.", "The formation energy is relative to fcc Cu, antiferromagnetic δ-Mn (lower in r²SCAN than its usual form) and orthorhombic S₈.", "Without a U, r²SCAN can turn an insulating sulfide or selenide with moments into a metal, as r²SCAN did GaV₄S₈ in our tests, though most such metals had no gap in HSE06 either.", "r²SCAN can give a metal moments that are too large, or that the real one lacks, and can choose the wrong order."], "caution": "Some of these results are doubtful; see the notes after them.", "values": {"formation_energy_eV_per_atom": -0.486, "energy_above_hull_meV_per_atom": 15, "cohesive_energy_eV_per_atom": 3.83, "band_gap_eV": 0.0, "states_at_fermi_level_per_eV_per_atom": 0.46, "unenhanced_sommerfeld_coefficient_mJ_per_K2_per_mol_of_atoms": 1.08, "density_g_per_cm3": 4.35, "volume_Å3_per_atom": 17.82, "magnetic_order": "ferrimagnetic", "kind_of_order_is_decided_in_this_method": true, "net_moment_μB_per_formula_unit": 2.0, "dimensions_of_bonding": 3, "is_polar": false, "nearest_neighbours_Å": {"Cu–S": 2.26, "Mn–S": 2.26}, "neighbours": {"Cu1": "4 S at 2.27 Å [CuS₄ tetrahedron]", "Cu2": "4 S at 2.26 Å [CuS₄ tetrahedron]", "Mn": "4 S at 2.26 Å [MnS₄ tetrahedron]", "S": "1 Mn at 2.26 Å and 3 Cu (2 at 2.26 and 1 at 2.27 Å)"}, "shortest_distances_of_other_pairs_Å": {"Cu–Cu": 3.69, "Cu–Mn": 3.69}, "lowest_mixture_of_other_formulas": [{"formula": "CuMn2S4", "space_group": "Fd-3m", "share_of_atoms": 0.438, "formation_energy_eV_per_atom": -0.788, "structure_is_by_analogy": true}, {"formula": "Cu3S2", "space_group": "P-42_1m", "share_of_atoms": 0.312, "formation_energy_eV_per_atom": -0.267, "structure_is_by_analogy": true}, {"formula": "CuS", "space_group": "R-3m", "share_of_atoms": 0.25, "formation_energy_eV_per_atom": -0.293, "structure_is_from": "our own calculations"}], "energy_above_that_mixture_meV_per_atom": 15}, "structure": {"cell": {"a": 5.235, "c": 10.406}, "sites": [["Cu", "2a", 0, 0, 0], ["Cu", "4d", 0, 0.5, 0.25], ["Mn", "2b", 0, 0, 0.5], ["S", "8i", 0.2496, 0.2496, 0.3748]], "relaxed_in": "r²SCAN", "before_relaxation": {"source": "a calculated one from the Alexandria database", "space_group": "I-42m", "cell": {"a": 5.249, "c": 10.328}, "sites": [["Cu", "2a", 0, 0, 0], ["Cu", "4d", 0, 0.5, 0.25], ["Mn", "2b", 0, 0, 0.5], ["S", "8i", 0.2421, 0.2421, 0.378]]}}, "notes_on_the_results": {"notes": ["Through its 4 S, each Cu shares corners with 8 Cu (Cu–S–Cu 109 to 110°) and 4 Mn. Through its 4 S, Mn shares corners with 12 Cu.", "The CuS in the mixture lies 8 meV per atom below a measured form, which is in space group P6_3/mmc (COD 9009723).", "Learned potentials relaxed some other structures of this formula and put them higher, and DFT didn't calculate them, so one may still be lower. The nearest is in space group P-43m, and is estimated to lie about 40 meV per atom higher.", "The relaxed crystal is itself among the listed phases, one built by analogy."]}, "run_times": {"relaxation_and_ground_state": ["The learned potential PET-OMat, first guess at the structure, which DFT may not use (8 atoms): 18 s on 4 vCPUs (AMD EPYC).", "r²SCAN single point, 9 runs (8 atoms, spin-polarised): from 9 s (75 k-points) to 32 s (600 k-points) on 4 vCPUs (AMD EPYC), summing to 3.0 min.", "r²SCAN single point, 6 runs (spin-polarised): from 16 s (16 atoms, 196 k-points, light settings) to 53 s (32 atoms, 196 k-points) on 16 vCPUs (AMD EPYC), summing to 3.1 min.", "r²SCAN relaxation, 3 runs (spin-polarised, 5 steps): from 13 s (8 atoms, 245 k-points) to 62 s (32 atoms, 64 k-points) on 16 vCPUs (AMD EPYC), summing to 98 s.", "r²SCAN single point with band energies (8 atoms, 600 k-points, bands at 153 k-points, spin-polarised): 21 s on 16 vCPUs (AMD EPYC).", "r²SCAN single point with band energies, 2 runs (8 atoms, 600 k-points, bands at 26 k-points, spin-polarised): 38 to 43 s each on 4 vCPUs (AMD EPYC).", "Together these used 99 vCPU-minutes."]}}